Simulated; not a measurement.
{"formula": "LiTl3V2Cl9", "space_group": "C2/m", "property": "band gap", "method": {"name": "HSE06, without phonons or spin–orbit coupling, but for the values that name the coupling", "program": "dft", "known_error": "In our tests on 44 magnetic insulators of 3d metals, HSE06 missed the measured gap, mostly an edge of absorption, by 0.7 eV on average, and was usually too wide."}, "notes": ["Whether the gap is direct is judged in the zone of the magnetic cell, which is twice as large as the crystal's primitive cell and folds its bands.", "HSE06 can hold up moments and open a false gap in a compound that is really a metal, as many with one d electron or a mixed valence are.", "That is with the moments along c, and is only an estimate, since a magnet's band edges may be other states in the two methods.", "The remaining notes are on the crystal's structure and ground state.", "r²SCAN+U can choose the wrong magnetic order, or give one to a crystal that really has none.", "With a U, an order of the d orbitals can distort a crystal far more than it really does."], "caution": "Some of these results are doubtful; see the notes after them.", "structure": {"cell": {"a": 12.031, "b": 7.026, "c": 8.573, "beta": 90.64}, "sites": [["Li", "2a", 0, 0, 0], ["Tl", "2c", 0, 0, 0.5], ["Tl", "4i", 0.3319, 0, 0.8537], ["V", "4i", 0.3348, 0, 0.3319], ["Cl", "2d", 0, 0.5, 0.5], ["Cl", "4f", 0.25, 0.25, 0.5], ["Cl", "4i", 0.1701, 0, 0.1748], ["Cl", "8j", 0.0853, 0.2554, 0.8274]], "relaxed_in": "r²SCAN+U (U = 1 eV on V)", "starting_structure": "a calculated one from the Alexandria database"}, "values": {"band_gap_eV": 0.65, "gap_type": "indirect", "least_direct_gap_eV": 0.69, "band_gap_with_spin_orbit_eV": 0.65, "sizes_of_the_largest_moments_within_atomic_spheres_μB": {"V": 2.37}}, "ground_state": {"method": "r²SCAN+U", "program": "dft", "energy_above_hull_meV_per_atom": 27, "band_gap_eV": 0.19, "band_gap_with_spin_orbit_eV": 0.19, "magnetic_order": "antiferromagnetic"}, "notes_on_the_results": {"notes": ["HSE06's state is the lower of two that were found with the d or f orbitals filled differently, by 2 meV per atom.", "Spin–orbit coupling doesn't change the gap in r²SCAN+U on this structure, and so is taken not to change HSE06's.", "The coupling changes the ground state's gap by at most a third, and on average narrows its direct gaps by under a third of the least one, so the bands are taken not to be inverted by it.", "The remaining notes are on the crystal's structure and ground state.", "The crystal's relaxation began in space group P-3m1 with 15 atoms in the primitive cell, and didn't keep that symmetry.", "Against the structure on which the magnetic orders were first compared, the lowest one's relaxation strains the crystal by up to 1.3%.", "The ground state's band edges weren't searched for again with spin–orbit coupling, so its gap with that may be too wide."]}, "run_times": {"this_property": ["HSE06 single point with band energies, 3 runs (30 atoms, 12 k-points, spin-polarised): from 83 s (bands at 6 k-points) to 2.9 min (bands at 10 k-points) on 32 vCPUs (Intel Xeon), summing to 5.9 min.", "PBEsol+U single point, 2 runs (30 atoms, 4 k-points, spin-polarised): 15 to 16 s each on 4 vCPUs (Intel Xeon).", "PBEsol+U search for the lowest filling of the orbitals (30 atoms, 4 k-points, spin-polarised, light settings): 23 min on 4 vCPUs (Intel Xeon).", "Together these used 4.7 vCPU-hours."]}}